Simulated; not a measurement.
{"formula": "SrAg2O2", "space_group": "I4_1/amd", "property": "band gap under pressure", "method": {"name": "r²SCAN, from cells of slightly less and more volume with the shape and atoms relaxed, at 0 K", "program": "dft", "known_error": "In our tests of r²SCAN on nine mostly stiff crystals without moments, the gap's dE/d ln V was on average 1.0 eV from the measured one and its dE/dP 7 meV per GPa, though a soft crystal's error per GPa can be many times that."}, "notes": ["The remaining notes are on the crystal's structure and ground state.", "r²SCAN puts Cu's and Ag's filled d levels too high, so such a compound's gap is typically 0.8 to 1.5 eV too narrow, and can close."], "caution": "Some of these results are doubtful; see the notes after them.", "values": {"gap_slope_with_pressure_meV_per_GPa": -4.2, "gap_slope_with_log_volume_eV": 0.27, "least_direct_gap_slope_with_log_volume_eV": 0.27, "hydrostatic_bulk_modulus_GPa": 64.7}, "structure": {"origin_choice": 2, "cell": {"a": 5.613, "c": 10.589}, "sites": [["Ag", "8c", 0, 0, 0], ["Sr", "4b", 0, 0.25, 0.375], ["O", "8e", 0, 0.25, 0.1464]], "relaxed_in": "r²SCAN", "starting_structure": "a calculated one, made by putting other elements into a structure from the Materials Project or the Crystallography Open Database and relaxing it with the learned potential PET-OMat"}, "ground_state": {"method": "r²SCAN", "program": "dft", "energy_above_hull_meV_per_atom": 49, "band_gap_eV": 1.79, "magnetic_order": "none"}, "notes_on_the_results": {"notes": ["With 2% less and more volume (steps of 0.02 in ln V), and the shape and atoms relaxed, the pressure changes by +1.37 and −1.22 GPa, which is a bulk modulus of 64.7 GPa. Each 1% of volume changes a by 0.53% and c by −0.06%.", "The r²SCAN gap changes by −7 meV when squeezed and by +4 meV when stretched, so dE/d ln V is 0.27 eV and dE/dP is −4.2 meV per GPa.", "The gap stays direct, so the least direct gap has nearly the same slope.", "Its elastic constants give a hydrostatic bulk modulus of 59.7 GPa instead, so the modulus and any slopes are rough.", "A slope of under 1 eV in the volume is within the method's error, so even its sign is unsure.", "The remaining notes are on the crystal's structure and ground state.", "The crystal's relaxation began in space group C2/c with 10 atoms in the primitive cell, and ended within 0.03 Å of the higher symmetry of space group I4_1/amd."]}, "run_times": {"this_property": ["r²SCAN relaxation in a fixed cell, 7 runs (10 atoms, 245 k-points): from 9 s (3 steps) to 20 s (5 steps) on 16 vCPUs, summing to 97 s.", "r²SCAN single point with band energies, 3 runs (10 atoms, 60 k-points): from 28 s (bands at 67 k-points) to 30 s (bands at 73 k-points) on 4 vCPUs (Intel Xeon), summing to 87 s.", "Together these used 32 vCPU-minutes."]}}